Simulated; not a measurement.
{"formula": "CaPt3P", "space_group": "P4mm", "property": "plasma frequency and Fermi velocity", "method": {"name": "r²SCAN", "program": "The DFT code and BoltzTraP2 26.3.1", "known_error": "In our tests on 28 metals, its plasma frequencies missed the measured ones by 13% in the median and were mostly too high, most of all in the magnets Fe and FeSn, at 1.7 and 2.6 times the measured."}, "notes": ["BoltzTraP2 interpolated the bands from 224 irreducible k-points. The sums over the Fermi surface are at 300 K, without spin–orbit coupling. The plasma frequency is Drude's, unscreened. All electrons are taken to have one mean free path λ, which isn't calculated. Correlations that make electrons heavier are left out."], "structure": {"cell": {"a": 4.013, "c": 5.423}, "sites": [["Ca", "1a", 0, 0, 0], ["Pt", "1b", 0.5, 0.5, 0.1406], ["Pt", "2c", 0.5, 0, 0.5049], ["P", "1b", 0.5, 0.5, 0.7335]], "relaxed_in": "r²SCAN", "starting_structure": "a calculated one, made by putting other elements into a structure from the Materials Project or the Crystallography Open Database and relaxing it with the learned potential PET-OMat"}, "values": {"plasma_frequency_eV": 5.0, "rms_fermi_velocity_1e5_m_per_s": 5.62, "resistivity_times_mean_free_path_1e-16_ohm_m2": 12.6, "lowest_plasma_frequency_eV": 4.29, "highest_plasma_frequency_eV": 6.17, "resistivity_times_mean_free_path_along_best_axis_1e-16_ohm_m2": 8.69, "resistivity_times_mean_free_path_along_worst_axis_1e-16_ohm_m2": 16.2}, "ground_state": {"method": "r²SCAN", "program": "dft", "energy_above_hull_meV_per_atom": 0, "magnetic_order": "none"}, "notes_on_the_results": {"notes": ["The plasma frequency is 4.29 eV in the ab plane and 6.17 along c, with a root mean square of 5.00. On their own k-mesh, these sums have 0.53 states per eV and atom at the Fermi level.", "The resistivity times λ is 16.2 × 10⁻¹⁶ Ω m² in the ab plane and 8.69 along c, with a harmonic mean of 12.6."]}, "run_times": {"this_property": ["r²SCAN single point with band energies, 3 runs (5 atoms, 490 k-points): from 10 s (bands at 90 k-points) to 25 s (bands at 320 k-points) on 4 vCPUs (AMD EPYC), summing to 47 s.", "BoltzTraP2, band interpolation and Boltzmann transport, 2 runs (5 atoms, 4 bands): 8 s (90 irreducible k-points) and 8 s (224 irreducible k-points) on 4 vCPUs (AMD EPYC).", "Together these used 4.2 vCPU-minutes."]}}